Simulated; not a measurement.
{"formula": "Y3GeO7", "space_group": "C222_1", "property": "relaxed structure and formation energy", "method": {"name": "r²SCAN", "program": "dft", "known_error": "On oxides and halides in our tests, it missed measured formation enthalpies by 0.07 eV per atom and volumes by 1% on average. Its competing phases and elements may have used any of our builds. Put on one zero, their energies agreed within 0.13 meV per atom in nine of ten, but about one magnetic run in fifty ended in another state."}, "notes": ["The hull is built from a list of measured and predicted phases of these elements, in the same method. Most of those were relaxed by a learned potential and then loosely by DFT, which in a few left the potential's cell as it was.", "In our tests the cohesive energies of 22 transition metals missed by 0.4 eV per atom on average, and a compound carries its elements' errors in proportion.", "A label such as Y1 counts that element's sites, in the structure's order.", "The formation energy is relative to hcp Y (ferromagnetic in r²SCAN, unlike the real metal; the moments lower that metal by about 40 meV per Y atom), diamond Ge and O₂ molecules.", "Our list of phases has no other structure of this formula, so none was compared.", "Where the moments lie on non-metals, the gap in r²SCAN can be far narrower than a hybrid functional's.", "r²SCAN can choose the wrong magnetic order, or give one to a crystal that really has none."], "caution": "Some of these results are doubtful; see the notes after them.", "structure": {"cell": {"a": 7.468, "b": 10.108, "c": 7.345}, "sites": [["Y", "4a", 0.0271, 0, 0], ["Y", "8c", 0.2289, 0.272, 0.7549], ["Ge", "4a", 0.4863, 0, 0], ["O", "4b", 0, 0.134, 0.25], ["O", "4b", 0, 0.5609, 0.25], ["O", "4b", 0, 0.8625, 0.25], ["O", "8c", 0.189, 0.3874, 0.0317], ["O", "8c", 0.1964, 0.3749, 0.4744]], "relaxed_in": "r²SCAN", "before_relaxation": {"source": "a calculated one from the Alexandria database", "space_group": "C222_1", "cell": {"a": 7.418, "b": 10.478, "c": 7.365}, "sites": [["Y", "4a", 0.0261, 0, 0], ["Y", "8c", 0.2333, 0.27, 0.7545], ["Ge", "4a", 0.4968, 0, 0], ["O", "4b", 0, 0.13, 0.25], ["O", "4b", 0, 0.5647, 0.25], ["O", "4b", 0, 0.8647, 0.25], ["O", "8c", 0.1851, 0.3778, 0.0336], ["O", "8c", 0.1963, 0.3784, 0.4737]]}}, "values": {"formation_energy_eV_per_atom": -3.1, "energy_above_hull_meV_per_atom": 92, "cohesive_energy_eV_per_atom": 6.38, "band_gap_eV": 0.41, "gap_is_direct": true, "least_direct_gap_eV": 0.41, "density_g_per_cm3": 5.41, "volume_Å3_per_atom": 12.6, "magnetic_order": "ferromagnetic", "kind_of_order_is_decided_in_this_method": false, "net_moment_μB_per_formula_unit": 1.0, "dimensions_of_bonding": 3, "is_polar": false, "nearest_neighbours_Å": {"Ge–O": 1.87, "Y–O": 2.18}, "neighbours": {"Y1": "8 O (6 at 2.29 to 2.43 and 2 at 2.78 Å) [distorted YO₈ cube]", "Y2": "7 O at 2.18 to 2.40 Å", "Ge": "6 O (2 at 1.87, 2 at 1.91 and 2 at 1.94 Å) [GeO₆ octahedron, angles 75 to 99°]", "O1 and O3": "4 Y at 2.18 to 2.31 Å", "O2": "2 Ge at 1.94 Å (143° apart) and 2 Y at 2.40 Å", "O4": "1 Ge at 1.91 Å and 3 Y (1 at 2.36, 1 at 2.38 and 1 at 2.78 Å)", "O5": "1 Ge at 1.87 Å and 3 Y (1 at 2.26, 1 at 2.32 and 1 at 2.43 Å)"}, "shortest_distances_of_other_pairs_Å": {"Y–Ge": 3.38, "Y–Y": 3.42, "Ge–Ge": 3.68}, "lowest_mixture_of_other_formulas": [{"formula": "Y4GeO8", "space_group": "Pnma", "share_of_atoms": 0.591, "formation_energy_eV_per_atom": -3.446, "structure_is_by_analogy": true}, {"formula": "Y2GeO5", "space_group": "C2/c", "share_of_atoms": 0.364, "formation_energy_eV_per_atom": -3.176, "structure_is_from": "the Materials Project"}, {"formula": "O2", "space_group": "C2/m", "share_of_atoms": 0.045, "formation_energy_eV_per_atom": -0.028, "structure_is_from": "the Materials Project"}], "energy_above_that_mixture_meV_per_atom": 92}, "notes_on_the_results": {"notes": ["DFT reaches this structure both by itself and after a learned potential has taken the relaxation's first steps. Its relaxation looked for no distortion of lower symmetry, except any that an order of spins or orbitals brings. A separate calculation of its harmonic phonons, in the same method, gave an imaginary mode. That may mean that the crystal would distort at 0 K, but in a metal or a magnet it can also be only an error of that calculation. These values are for the structure as given.", "Through its 8 O, Y1 shares edges with 10 Y and 2 Ge. Through its 7 O, Y2 shares edges with 7 Y and 2 Ge, and corners with 1 Y and 2 Ge. Through its 6 O, Ge shares edges with 6 Y, and corners with 4 Y and 2 Ge (Ge–O–Ge 143°).", "The magnetic order is undecided, since the lowest states are too close to rank with confidence.", "The gap depends on the order: in r²SCAN and on the same k-points, another state, with opposed spins and no net moment, has a gap that is 0.09 eV wider.", "The band gap is direct, at the zone-boundary point k = (0, 1, 0). Both edges of the gap belong to the minority spin. The conduction bands are as low at a point near k = (0, 0.76, 0), to within 0.01 eV. Here k is in the reciprocal axes of the conventional cell."]}, "run_times": {"relaxation_and_ground_state": ["The learned potential PET-MAD, first guess at the structure, which DFT may not use (22 atoms): 15 s on 4 vCPUs (Intel Xeon).", "r²SCAN single point, 5 runs (22 atoms): from 12 s (48 k-points, light settings) to 37 s (45 k-points, spin-polarised) on 4 vCPUs (AMD EPYC), summing to 2.0 min.", "r²SCAN single point, 10 runs (spin-polarised): from 12 s (22 atoms, 48 k-points, light settings) to 38 s (44 atoms, 72 k-points) on 16 vCPUs (AMD EPYC), summing to 3.6 min.", "r²SCAN relaxation, 2 runs (22 atoms, spin-polarised): 31 s (60 k-points, 9 steps) and 94 s (144 k-points, 16 steps) on 16 vCPUs (AMD EPYC).", "r²SCAN single point, 5 runs (spin-polarised, light settings): from 16 s to 37 s (both of those: 22 atoms, 48 k-points) on 16 vCPUs (AMD EPYC), summing to 1.9 min.", "r²SCAN single point with band energies, 2 runs (22 atoms, 144 k-points, spin-polarised): 20 s (bands at 14 k-points) and 45 s (bands at 102 k-points) on 16 vCPUs (AMD EPYC).", "Together these used 2.5 vCPU-hours."]}}